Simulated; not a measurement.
{"material": "W₂B on AlGaSb₂(001)", "family": "metallic compounds on III–V and II–VI semiconductors", "design": {"semiconductor": "AlGaSb2", "face": "(001)", "contact": "W2B"}, "name": "W₂B on AlGaSb₂(001)", "semiconductor": "AlGaSb2", "semiconductor_face": "(001)", "contact": "W2B", "contact_structure": "relaxed from COD 1511333", "contact_space_group": "I4/mcm", "spin": "none, so any magnetic order is left out", "terminating_element": null, "segregated_element": null, "method": "Periodic cells of alternating semiconductor and contact, each with two interfaces and its own orientation of the contact, which takes the strain. The learned potential PET-MAD chose each cell's endings and arrangement. Our DFT code then relaxed all but the semiconductor's middle in r²SCAN (PAW, 480 eV). A barrier joins r²SCAN's Fermi level to the bulk's HSE06 band edges through the electrostatic potential in that middle, with spin–orbit coupling in the valence edge. It and the interface energy are means of the cell's two interfaces. The interface energy is against the bulk semiconductor and the strained contact, whose strain energy is the learned potential's, at the chemical potentials given, which are in the middle of any range that is left free, and against the pure element for any added atoms. That with no reservoir has each cell at the potentials that favour it least, of those that the two crystals allow with the difference between the two mixed elements held as given. A relaxation has settled once its forces are under 0.12 eV/Å and the next step promises under 0.03 eV, or once they are under 0.35 eV/Å and two steps have gained under 0.03 eV.", "check_against_measurements": {"summary": "This method failed its comparison with measurements on such contacts. Against 47 published barriers of cleanly laid contacts on III–V crystals, nearly all pure metals and two on an antimony-covered face, it was 0.30 eV off (root mean square), and 0.19 eV too low on average. The difference between two contacts on one crystal was 0.22 eV off, which is worse than the 0.17 eV of predicting none, though the difference between two semiconductors under one metal did beat that. These compounds, the ordered alloys and interface energies are unchecked. So these values are this method's, and aren't known to be a real contact's.", "properties": {}}, "notes": ["with one cell, the barrier is that of the arrangement found, and another search could give a different one", "every interface is clean and at 0 K; the search lets the outer 3 to 4 Å of each crystal mix, which for a reactive metal can take up most or all of the contact, as that may be only 11 Å thick", "the search is short and can miss the lowest arrangement, and the barriers have no image lowering or band bending", "the k-mesh is shifted to leave out the zone's centre, so states at a band's very edge aren't sampled; a negative barrier means that the Fermi level lies in the band, and its size is rough", "VASP supplied the band edges' small steps from the k-mesh to the true extrema, and the spin–orbit shift", "the two mixed elements' chemical potentials differ as the energies of formation of AlSb and GaSb do, or as nearly as the contact allows", "AlGaSb₂ is an ordered crystal, which stands for the alloy with equal parts", "a parent compound's calculated gap is 0.2 to 0.4 eV too narrow, so this crystal's is probably narrower than the real alloy's"], "caution": "Some of these results are doubtful; see the notes after them.", "electron_barrier_eV": 0.48, "hole_barrier_eV": 0.37, "hse06_band_gap_eV": 0.85, "interface_energy_J_per_m2": 1.75, "interface_energy_with_no_reservoir_J_per_m2": 1.86, "values_are": "means over the cells", "cells_without_a_result": 0, "barrier_standard_error_eV": 0.14, "barrier_standard_error_is": "from the 0.14 eV by which such a contact's cells usually scatter", "chemical_potentials_against_the_elements_eV": {"Al": -0.3, "Ga": -0.23, "Sb": -0.23, "W": -0.2, "B": -0.4}, "cells": [{"contact_face": "(101)", "contact_strains_percent": [0.4, -7.0], "area_angstrom2": 114.0, "formula": "Al31B48Ga24Sb48W96", "electron_barrier_eV": 0.48, "hole_barrier_eV": 0.37, "interface_energy_J_per_m2": 1.75, "rough_electron_barriers_at_the_semiconductors_upper_and_lower_faces_from_the_field_in_its_middle_eV": [0.54, 0.43], "depth_of_the_deepest_atom_whose_bonding_differs_from_the_bulks_angstrom": 4.5, "k_mesh": [4, 2, 1], "largest_force_eV_per_angstrom": 0.116, "relaxation_settled": true, "thickest_mixed_layer_angstrom": 0.0, "contact_atoms": 144, "contact_atoms_over_3.6_angstrom_from_the_semiconductors": 96, "structure_from_the_learned_potential": {"lattice_angstrom": [[8.716, 0.0, 0.0], [0.0, 13.075, 0.0], [-1.756, 1.689, 40.45]], "species": ["W", "W", "W", "W", "W", "W", "B", "B", "B", "B", "B", "B", "W", "W", "W", "W", "W", "W", "W", "W", "B", "W", "B", "B", "W", "B", "B", "W", "W", "B", "W", "W", "W", "W", "W", "W", "Al", "Al", "Al", "Al", "Al", "Al", "Al", "Sb", "Sb", "Sb", "Sb", "Sb", "Sb", "Ga", "Ga", "Ga", "Ga", "Ga", "Ga", "Sb", "Sb", "Sb", "Sb", "Sb", "Sb", "Al", "Al", "Al", "Al", "Al", "Al", "Sb", "Sb", "Sb", "Sb", "Sb", "Sb", "Ga", "Ga", "Ga", "Ga", "Ga", "Ga", "Sb", "Sb", "Sb", "Sb", "Sb", "Sb", "Al", "Al", "Al", "Al", "Al", "Al", "Sb", "Sb", "Sb", "Sb", "Sb", "Sb", "Ga", "Ga", "Ga", "Ga", "Ga", "Ga", "Sb", "Sb", "Sb", "Sb", "Sb", "Sb", "Al", "Al", "Al", "Al", "Al", "Al", "Sb", "Sb", "Sb", "Sb", "Sb", "Sb", "Ga", "Ga", "Ga", "Ga", "Ga", "Ga", "Sb", "Sb", "Sb", "Sb", "Sb", "Sb", "Al", "Al", "Al", "Al", "Al", "Al", "W", "W", "W", "W", "W", "W", "W", "W", "W", "B", "B", "W", "B", "B", "W", "W", "B", "B", "W", "W", "W", "W", "B", "B", "W", "W", "B", "B", "B", "B", "W", "W", "W", "W", "W", "W", "W", "W", "W", "W", "W", "W", "B", "B", "B", "B", "B", "B", "W", "W", "W", "W", "W", "W", "W", "W", "W", "W", "W", "W", "B", "B", "B", "B", "B", "B", "W", "W", "W", "W", "W", "W", "W", "W", "W", "W", "W", "W", "B", "B", "B", "B", "B", "B", "W", "W", "W", "W", "W", "W", "W", "W", "W", "W", "W", "W", "B", "B", "B", "B", "B", "B", "W", "W", "W", "W", "W", "W"], "cartesian_positions_angstrom": [[4.441, 11.009, -14.38], [5.897, 2.305, -14.37], [0.085, 11.01, -14.376], [1.551, 2.314, -14.353], [7.329, 6.665, -14.336], [2.975, 6.662, -14.331], [6.614, 11.461, -13.873], [8.06, 2.773, -13.849], [2.251, 11.472, -13.862], [3.709, 2.782, -13.818], [0.791, 7.124, -13.794], [5.154, 7.121, -13.782], [7.964, 0.457, -13.788], [3.591, 0.464, -13.777], [5.052, 4.816, -13.742], [0.692, 4.818, -13.737], [6.487, 9.146, -13.735], [2.129, 9.15, -13.735], [5.714, 12.996, -12.444], [1.348, 12.999, -12.402], [8.465, 6.353, -12.392], [7.146, 4.302, -12.376], [4.113, 6.342, -12.376], [5.607, 10.728, -12.402], [2.816, 4.341, -12.359], [1.244, 10.73, -12.396], [7.03, 2.007, -12.374], [8.587, 8.654, -12.371], [4.229, 8.65, -12.366], [2.67, 1.988, -12.313], [0.475, 2.493, -11.873], [3.442, 11.218, -11.888], [7.799, 11.248, -11.875], [4.879, 2.494, -11.855], [1.95, 6.935, -11.715], [6.319, 6.896, -11.691], [7.78, 0.563, -10.846], [3.567, 0.45, -10.832], [0.676, 4.833, -10.776], [5.05, 4.803, -10.676], [6.381, 9.393, -10.716], [2.005, 9.413, -10.699], [2.659, 2.947, -10.131], [4.041, 7.124, -9.744], [8.398, 7.037, -9.666], [0.123, 10.868, -9.283], [4.486, 10.824, -9.284], [0.278, 2.184, -9.013], [4.98, 2.061, -9.01], [0.035, -0.117, -7.668], [8.699, 4.565, -7.786], [8.681, 8.798, -7.66], [4.375, -0.175, -7.659], [4.351, 4.495, -7.838], [4.322, 8.771, -7.653], [6.537, 13.075, -6.152], [6.537, 4.358, -6.152], [6.537, 8.716, -6.152], [2.179, 0.0, -6.152], [2.179, 4.358, -6.152], [2.179, 8.716, -6.152], [6.537, 10.896, -4.608], [6.537, 2.179, -4.608], [6.537, 6.537, -4.608], [2.179, 10.896, -4.608], [2.179, 2.179, -4.608], [2.179, 6.537, -4.608], [0.0, 10.896, -3.064], [8.716, 2.179, -3.064], [8.716, 6.537, -3.064], [4.358, 10.896, -3.064], [4.358, 2.179, -3.064], [4.358, 6.537, -3.064], [0.0, 0.0, -1.532], [8.716, 4.358, -1.532], [8.716, 8.716, -1.532], [4.358, 0.0, -1.532], [4.358, 4.358, -1.532], [4.358, 8.716, -1.532], [6.537, 13.075, 0.0], [6.537, 4.358, 0.0], [6.537, 8.716, 0.0], [2.179, 0.0, 0.0], [2.179, 4.358, 0.0], [2.179, 8.716, 0.0], [6.537, 10.896, 1.544], [6.537, 2.179, 1.544], [6.537, 6.537, 1.544], [2.179, 10.896, 1.544], [2.179, 2.179, 1.544], [2.179, 6.537, 1.544], [0.0, 10.896, 3.088], [8.716, 2.179, 3.088], [8.716, 6.537, 3.088], [4.358, 10.896, 3.088], [4.358, 2.179, 3.088], [4.358, 6.537, 3.088], [0.0, 0.0, 4.62], [8.716, 4.358, 4.62], [8.716, 8.716, 4.62], [4.358, 0.0, 4.62], [4.358, 4.358, 4.62], [4.358, 8.716, 4.62], [6.537, 13.075, 6.152], [6.537, 4.358, 6.152], [6.537, 8.716, 6.152], [2.179, 0.0, 6.152], [2.179, 4.358, 6.152], [2.179, 8.716, 6.152], [6.589, 10.927, 7.656], [6.506, 2.173, 7.761], [6.5, 6.51, 7.618], [2.251, 10.878, 7.7], [2.148, 2.172, 7.763], [2.177, 6.556, 7.648], [8.683, 6.503, 9.104], [4.347, 6.558, 9.172], [8.76, 10.88, 9.198], [4.457, 10.866, 9.234], [8.674, 2.106, 9.384], [4.314, 2.111, 9.386], [5.447, 8.658, 10.371], [7.969, 8.656, 10.419], [4.231, 4.425, 10.734], [8.575, 4.419, 10.728], [8.67, 12.901, 10.964], [4.338, 12.909, 10.981], [2.014, 4.85, 12.231], [6.377, 4.842, 12.243], [2.106, 0.242, 12.774], [6.483, 0.251, 12.785], [0.568, 9.025, 12.852], [5.025, 9.076, 12.96], [8.52, 11.447, 13.908], [2.716, 6.986, 13.926], [4.153, 11.473, 13.92], [1.378, 2.677, 13.946], [5.731, 2.68, 13.947], [7.088, 6.992, 13.941], [2.79, 9.443, 14.887], [7.149, 9.452, 14.907], [8.609, 0.807, 14.98], [4.252, 0.812, 14.987], [1.418, 5.053, 15.071], [5.775, 5.056, 15.073], [0.54, 7.659, 15.46], [1.979, 12.038, 15.46], [6.343, 12.044, 15.467], [3.621, 5.627, 15.472], [7.98, 5.628, 15.475], [4.895, 7.647, 15.472], [0.659, 9.989, 15.544], [5.011, 9.988, 15.549], [7.872, 3.339, 15.562], [3.512, 3.341, 15.565], [2.101, 1.27, 15.586], [6.46, 1.275, 15.586], [8.451, 11.524, 16.868], [4.091, 11.526, 16.868], [2.659, 7.171, 16.874], [7.018, 7.172, 16.876], [3.99, 9.207, 16.927], [8.352, 9.206, 16.935], [1.219, 2.814, 16.943], [5.579, 2.816, 16.945], [1.097, 0.484, 16.966], [5.455, 0.487, 16.969], [6.92, 4.858, 17.029], [2.56, 4.858, 17.031], [1.814, 9.675, 17.472], [6.168, 9.676, 17.481], [7.629, 0.95, 17.506], [3.27, 0.95, 17.507], [0.36, 5.342, 17.534], [4.718, 5.34, 17.537], [3.292, 3.315, 18.678], [4.738, 7.693, 18.661], [6.182, 12.028, 18.658], [7.651, 3.316, 18.678], [0.381, 7.694, 18.661], [1.824, 12.026, 18.658], [3.996, 12.487, 19.189], [5.46, 3.778, 19.206], [6.908, 8.139, 19.182], [8.355, 12.487, 19.188], [1.102, 3.778, 19.205], [2.55, 8.14, 19.179], [5.331, 1.453, 19.275], [6.784, 5.826, 19.272], [8.234, 10.178, 19.25], [0.972, 1.452, 19.275], [2.426, 5.827, 19.272], [3.876, 10.178, 19.25], [3.097, 0.977, 20.622], [4.552, 5.343, 20.623], [6.0, 9.698, 20.613], [7.456, 0.977, 20.622], [0.194, 5.343, 20.623], [1.642, 9.698, 20.612], [2.964, 11.732, 20.683], [4.424, 3.019, 20.699], [5.87, 7.383, 20.69], [7.323, 11.732, 20.683], [0.066, 3.019, 20.7], [1.512, 7.383, 20.69], [5.135, 12.189, 21.205], [6.594, 3.479, 21.214], [8.041, 7.838, 21.206], [0.777, 12.189, 21.205], [2.236, 3.479, 21.214], [3.683, 7.838, 21.206], [2.268, 5.842, 22.39], [3.715, 10.194, 22.383], [5.173, 1.477, 22.386], [6.626, 5.842, 22.391], [8.074, 10.194, 22.384], [0.814, 1.477, 22.388], [2.984, 1.937, 22.904], [4.437, 6.301, 22.911], [5.887, 10.649, 22.904], [7.344, 1.936, 22.905], [0.08, 6.3, 22.914], [1.529, 10.65, 22.906], [4.309, 3.982, 22.978], [5.755, 8.336, 22.982], [7.208, 12.689, 22.977], [8.668, 3.982, 22.979], [1.396, 8.336, 22.982], [2.849, 12.689, 22.976], [2.078, 3.505, 24.326], [3.518, 7.857, 24.336], [4.976, 12.205, 24.327], [6.439, 3.505, 24.323], [7.876, 7.856, 24.339], [0.617, 12.206, 24.329], [1.951, 1.181, 24.402], [3.404, 5.542, 24.409], [4.845, 9.892, 24.409], [6.31, 1.181, 24.399], [7.764, 5.541, 24.414], [0.487, 9.892, 24.41], [4.121, 1.636, 24.919], [5.574, 6.004, 24.936], [7.014, 10.34, 24.932], [8.48, 1.641, 24.926], [1.217, 6.002, 24.939], [2.657, 10.338, 24.933]]}, "structure_relaxed_in_r2scan": {"lattice_angstrom": [[8.716, 0.0, 0.0], [0.0, 13.075, 0.0], [-1.849, 1.932, 40.528]], "species": ["W", "W", "W", "W", "W", "W", "B", "B", "B", "B", "B", "B", "W", "W", "W", "W", "W", "W", "W", "W", "B", "W", "B", "B", "W", "B", "B", "W", "W", "B", "W", "W", "W", "W", "W", "W", "Al", "Al", "Al", "Al", "Al", "Al", "Al", "Sb", "Sb", "Sb", "Sb", "Sb", "Sb", "Ga", "Ga", "Ga", "Ga", "Ga", "Ga", "Sb", "Sb", "Sb", "Sb", "Sb", "Sb", "Al", "Al", "Al", "Al", "Al", "Al", "Sb", "Sb", "Sb", "Sb", "Sb", "Sb", "Ga", "Ga", "Ga", "Ga", "Ga", "Ga", "Sb", "Sb", "Sb", "Sb", "Sb", "Sb", "Al", "Al", "Al", "Al", "Al", "Al", "Sb", "Sb", "Sb", "Sb", "Sb", "Sb", "Ga", "Ga", "Ga", "Ga", "Ga", "Ga", "Sb", "Sb", "Sb", "Sb", "Sb", "Sb", "Al", "Al", "Al", "Al", "Al", "Al", "Sb", "Sb", "Sb", "Sb", "Sb", "Sb", "Ga", "Ga", "Ga", "Ga", "Ga", "Ga", "Sb", "Sb", "Sb", "Sb", "Sb", "Sb", "Al", "Al", "Al", "Al", "Al", "Al", "W", "W", "W", "W", "W", "W", "W", "W", "W", "B", "B", "W", "B", "B", "W", "W", "B", "B", "W", "W", "W", "W", "B", "B", "W", "W", "B", "B", "B", "B", "W", "W", "W", "W", "W", "W", "W", "W", "W", "W", "W", "W", "B", "B", "B", "B", "B", "B", "W", "W", "W", "W", "W", "W", "W", "W", "W", "W", "W", "W", "B", "B", "B", "B", "B", "B", "W", "W", "W", "W", "W", "W", "W", "W", "W", "W", "W", "W", "B", "B", "B", "B", "B", "B", "W", "W", "W", "W", "W", "W", "W", "W", "W", "W", "W", "W", "B", "B", "B", "B", "B", "B", "W", "W", "W", "W", "W", "W"], "cartesian_positions_angstrom": [[4.565, 10.945, -14.399], [6.03, 2.261, -14.392], [0.207, 10.944, -14.401], [1.677, 2.259, -14.376], [7.434, 6.6, -14.36], [3.082, 6.602, -14.357], [6.738, 11.422, -13.934], [8.208, 2.74, -13.914], [2.377, 11.426, -13.934], [3.857, 2.744, -13.884], [0.915, 7.096, -13.856], [5.276, 7.091, -13.845], [8.062, 0.413, -13.843], [3.69, 0.42, -13.829], [5.157, 4.784, -13.792], [0.786, 4.782, -13.781], [6.586, 9.102, -13.809], [2.228, 9.104, -13.812], [5.827, 12.952, -12.494], [1.462, 12.939, -12.485], [8.547, 6.299, -12.412], [7.262, 4.244, -12.436], [4.203, 6.292, -12.392], [5.699, 10.675, -12.426], [2.941, 4.286, -12.415], [1.335, 10.674, -12.422], [7.125, 1.937, -12.403], [8.689, 8.594, -12.401], [4.332, 8.602, -12.405], [2.755, 1.929, -12.332], [0.557, 2.43, -11.88], [3.531, 11.162, -11.936], [7.891, 11.186, -11.916], [4.987, 2.422, -11.865], [2.086, 6.909, -11.721], [6.452, 6.859, -11.705], [7.91, 0.476, -10.902], [3.618, 0.396, -10.883], [0.776, 4.794, -10.901], [5.157, 4.748, -10.773], [6.447, 9.37, -10.783], [2.07, 9.395, -10.76], [2.779, 2.978, -10.157], [4.134, 6.999, -9.711], [8.486, 6.895, -9.588], [0.211, 10.862, -9.283], [4.563, 10.766, -9.297], [0.37, 2.246, -9.044], [5.1, 2.036, -9.041], [0.031, -0.101, -7.672], [8.699, 4.622, -7.739], [8.688, 8.794, -7.667], [4.368, -0.194, -7.693], [4.342, 4.48, -7.848], [4.33, 8.733, -7.65], [6.537, 13.075, -6.152], [6.537, 4.358, -6.152], [6.537, 8.716, -6.152], [2.179, 0.0, -6.152], [2.179, 4.358, -6.152], [2.179, 8.716, -6.152], [6.537, 10.896, -4.608], [6.537, 2.179, -4.608], [6.537, 6.537, -4.608], [2.179, 10.896, -4.608], [2.179, 2.179, -4.608], [2.179, 6.537, -4.608], [0.0, 10.896, -3.064], [8.716, 2.179, -3.064], [8.716, 6.537, -3.064], [4.358, 10.896, -3.064], [4.358, 2.179, -3.064], [4.358, 6.537, -3.064], [0.0, 0.0, -1.532], [8.716, 4.358, -1.532], [8.716, 8.716, -1.532], [4.358, 0.0, -1.532], [4.358, 4.358, -1.532], [4.358, 8.716, -1.532], [6.537, 13.075, 0.0], [6.537, 4.358, 0.0], [6.537, 8.716, 0.0], [2.179, 0.0, 0.0], [2.179, 4.358, 0.0], [2.179, 8.716, 0.0], [6.537, 10.896, 1.544], [6.537, 2.179, 1.544], [6.537, 6.537, 1.544], [2.179, 10.896, 1.544], [2.179, 2.179, 1.544], [2.179, 6.537, 1.544], [0.0, 10.896, 3.088], [8.716, 2.179, 3.088], [8.716, 6.537, 3.088], [4.358, 10.896, 3.088], [4.358, 2.179, 3.088], [4.358, 6.537, 3.088], [0.0, 0.0, 4.62], [8.716, 4.358, 4.62], [8.716, 8.716, 4.62], [4.358, 0.0, 4.62], [4.358, 4.358, 4.62], [4.358, 8.716, 4.62], [6.537, 13.075, 6.152], [6.537, 4.358, 6.152], [6.537, 8.716, 6.152], [2.179, 0.0, 6.152], [2.179, 4.358, 6.152], [2.179, 8.716, 6.152], [6.592, 10.929, 7.667], [6.511, 2.163, 7.785], [6.503, 6.511, 7.641], [2.25, 10.877, 7.711], [2.152, 2.164, 7.789], [2.171, 6.555, 7.673], [8.683, 6.475, 9.158], [4.346, 6.512, 9.21], [8.763, 10.861, 9.211], [4.457, 10.853, 9.241], [8.68, 2.058, 9.412], [4.328, 2.056, 9.41], [5.422, 8.635, 10.403], [7.947, 8.645, 10.469], [4.318, 4.371, 10.77], [8.669, 4.374, 10.769], [8.672, 12.839, 11.033], [4.345, 12.846, 11.054], [2.111, 4.946, 12.24], [6.469, 4.935, 12.246], [2.137, 0.409, 12.806], [6.515, 0.419, 12.816], [0.537, 9.178, 12.845], [5.012, 9.219, 12.97], [8.488, 11.603, 13.903], [2.725, 7.106, 13.916], [4.106, 11.624, 13.911], [1.305, 2.816, 13.948], [5.658, 2.818, 13.949], [7.1, 7.103, 13.914], [2.746, 9.573, 14.897], [7.102, 9.586, 14.909], [8.55, 0.946, 14.992], [4.193, 0.95, 14.996], [1.392, 5.192, 15.057], [5.753, 5.192, 15.057], [0.507, 7.782, 15.434], [1.929, 12.181, 15.454], [6.292, 12.185, 15.46], [3.591, 5.759, 15.428], [7.953, 5.762, 15.433], [4.866, 7.768, 15.449], [0.633, 10.112, 15.522], [4.985, 10.11, 15.544], [7.805, 3.461, 15.571], [3.446, 3.461, 15.569], [2.048, 1.401, 15.571], [6.408, 1.406, 15.568], [8.418, 11.66, 16.879], [4.058, 11.662, 16.882], [2.628, 7.293, 16.887], [6.988, 7.295, 16.886], [3.946, 9.324, 16.945], [8.305, 9.328, 16.95], [1.164, 2.935, 16.963], [5.523, 2.936, 16.964], [1.032, 0.613, 16.993], [5.39, 0.614, 16.992], [6.829, 4.964, 17.044], [2.471, 4.961, 17.043], [1.773, 9.83, 17.45], [6.129, 9.831, 17.462], [7.57, 1.101, 17.495], [3.212, 1.1, 17.498], [0.281, 5.484, 17.5], [4.637, 5.481, 17.5], [3.264, 3.474, 18.703], [4.721, 7.85, 18.656], [6.166, 12.193, 18.672], [7.623, 3.475, 18.702], [0.363, 7.855, 18.656], [1.807, 12.19, 18.674], [3.99, 12.67, 19.151], [5.45, 3.973, 19.163], [6.902, 8.332, 19.124], [8.349, 12.671, 19.148], [1.092, 3.972, 19.164], [2.546, 8.333, 19.12], [5.288, 1.634, 19.285], [6.747, 6.011, 19.265], [8.204, 10.359, 19.246], [0.93, 1.634, 19.284], [2.389, 6.01, 19.267], [3.846, 10.357, 19.245], [3.083, 1.115, 20.638], [4.529, 5.476, 20.632], [5.988, 9.83, 20.623], [7.442, 1.115, 20.636], [0.171, 5.476, 20.634], [1.63, 9.829, 20.622], [2.91, 11.855, 20.74], [4.36, 3.143, 20.771], [5.805, 7.504, 20.746], [7.268, 11.856, 20.741], [0.002, 3.143, 20.769], [1.448, 7.505, 20.747], [5.093, 12.36, 21.195], [6.546, 3.651, 21.204], [7.994, 8.009, 21.181], [0.734, 12.359, 21.195], [2.186, 3.65, 21.205], [3.635, 8.01, 21.181], [2.277, 6.006, 22.426], [3.73, 10.356, 22.425], [5.181, 1.641, 22.436], [6.637, 6.006, 22.428], [8.087, 10.354, 22.429], [0.824, 1.638, 22.438], [3.005, 2.147, 22.873], [4.46, 6.512, 22.868], [5.912, 10.859, 22.865], [7.364, 2.146, 22.872], [0.102, 6.514, 22.873], [1.555, 10.858, 22.861], [4.289, 4.182, 22.996], [5.733, 8.532, 22.994], [7.192, 12.887, 22.99], [8.646, 4.18, 22.998], [1.373, 8.533, 22.997], [2.833, 12.886, 22.986], [2.076, 3.657, 24.356], [3.516, 8.007, 24.36], [4.969, 12.356, 24.354], [6.44, 3.659, 24.355], [7.874, 8.005, 24.371], [0.613, 12.353, 24.354], [1.915, 1.315, 24.478], [3.364, 5.684, 24.476], [4.808, 10.029, 24.484], [6.272, 1.317, 24.471], [7.729, 5.684, 24.49], [0.448, 10.029, 24.485], [4.091, 1.815, 24.939], [5.55, 6.176, 24.936], [6.985, 10.513, 24.946], [8.451, 1.813, 24.939], [1.19, 6.174, 24.947], [2.63, 10.512, 24.938]]}}], "notes_on_the_results": {"notes": ["the search could add or remove atoms at the chemical potentials given, as if from a reservoir, and the interface energy includes what that gained; had the two crystals been their only source, with pure elements left over or the alloy's proportions shifted, the same cells would give 1.86 J/m², or less if those elements reacted in turn", "along (001) this ordered alloy is a stack of pure planes, and the search tried only three of each face's four endings, so which parent compound's layer meets the contact, and a surplus of up to a plane, may come from that limit or from only a slight preference"]}, "run_times": ["structure search with the learned potential PET-MAD (247 atoms): 1,360 s on 16 vCPUs (AMD EPYC).", "r²SCAN relaxation in our DFT code (247 atoms): 611 s on 60 vCPUs (Intel Xeon).", "r²SCAN single point in our DFT code (247 atoms): 534 s on 60 vCPUs (AMD EPYC)."]}